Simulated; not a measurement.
{"title": "HF breaking the Ge–Ge dimer bond of (*Ge)₂(*GeH)Ge(OH), on Ge(100)-(2×1), with one OH and one H on each dimer, and every OH on the same side of the row, at site 2", "sort": "cleavage of a dimer bond", "process": "chemical etching, by neutral molecules or atoms in a vacuum, with no ions, light or solvent", "equation": "(*Ge)₂(*GeH)Ge(OH) + HF(g) → (*Ge)₂GeF(OH) + *GeH₂", "notation": "A star marks an atom that is bound to the rest of the solid, a dot a dangling bond, and (g) one molecule or atom in the gas.", "surface": "Ge(100)-(2×1), with one OH and one H on each dimer, and every OH on the same side of the row.", "molecules": ["HF, hydrogen fluoride"], "series": [{"series": "A molecule breaks one of a surface atom's bonds (the proton's relay: none; the surface: Ge(100)-(2×1), with one OH and one H on each dimer, and every OH on the same side of the row; the site: 2; the bond: to *GeH (a dimer bond); the atom's end groups: (OH); the atom's bonds to the solid: 3)", "what_changes": "the etchant", "here": "HF"}, {"series": "A molecule breaks one of a surface atom's bonds (the etchant: HF; the surface: Ge(100)-(2×1), with one OH and one H on each dimer, and every OH on the same side of the row; the site: 2; the bond: to *GeH (a dimer bond); the atom's end groups: (OH); the atom's bonds to the solid: 3)", "what_changes": "the proton's relay", "here": "none"}, {"series": "A molecule breaks one of a surface atom's bonds (the etchant: HF; the proton's relay: none; the surface: Ge(100)-(2×1), with one OH and one H on each dimer, and every OH on the same side of the row; the site: 2; the atom's end groups: (OH); the atom's bonds to the solid: 3; the kind of bond: one to the solid)", "what_changes": "the bond", "here": "to *GeH (a dimer bond)"}, {"series": "A molecule breaks one of a surface atom's bonds (the etchant: HF; the proton's relay: none; the atom's end groups: (OH); the atom's bonds to the solid: 3; the kind of bond: one to the solid)", "what_changes": "the surface and its site, and where an atom has unlike bonds the one that breaks", "here": "Ge(100)-(2×1), with one OH and one H on each dimer, and every OH on the same side of the row; site 2; (*Ge)₂(*GeH)Ge(OH); bond to *GeH (a dimer bond)"}], "method": {"slab": "The slab was cut from the bulk crystal, with 7 atomic layers and an H-capped back. The lowest 2 layers and their H are held. The best arrangements from annealing with the learned potential PET-MAD-S were at most 0.01 eV lower in DFT. For this record DFT relaxed all but the 32 held atoms of the slab's 84 (Ge₅₆H₂₄O₄), in a periodic cell of 11.31 by 11.31 Å at 90° (1.28 nm²) that is 25 Å high. The cell's sides and the held atoms' places were set beforehand, with our DFT code, another plane-wave PAW code.", "dft": "Plane-wave PAW DFT in VASP 6.6.1, with a cutoff of 500 eV, a 2×2 mesh of k-points shifted from Γ by 0.5 and 0.5 of a step, Gaussian smearing of 0.01 eV and a dipole correction. Each gas is one molecule in a box, at the same cutoff. The PAW datasets are VASP's F_GW_new, Ge_GW, Ge_d, H_GW and O_GW_new, whose projectors are applied in real space on slabs. Of an element's two, the one with the d shell as valence is for its atoms in the bonds that the search named, those that leave, those bound to N, O or F before the step, and a gas's. Structures were converged on r²SCAN+rVV10's own forces, to 0.03 eV/Å unless a doubt says otherwise, by our optimiser, in which a learned potential only chooses the next point. A few later relaxations took BFGS steps instead. Each energy is then a single point from a fresh start, with its total moment held at a whole number. Where a closed shell on a slab had orbitals that polarise easily, or a narrow gap, a start with opposed moments was tried too, and a triplet if that won, if the gap was narrow or, in r²SCAN+rVV10, if one atom had filled and empty levels close together. A molecule with a small gap was tried at other total moments. Other methods began from r²SCAN+rVV10's moments, and on a slab kept an open shell's total. The lowest state is given, and that search can miss a lower one. The values in HSE06-D3(BJ), rev-vdW-DF2 and RPBE are such single points on r²SCAN+rVV10's structures, and not those methods' own minima or saddles. RPBE has no dispersion term, so can put a state that dispersion binds, as it does a large adsorbed molecule, far too high. The values on a finer k-mesh are single points on the same structures. Short launches in RPBE start each run, seed its spins, and print the charges of r²SCAN+rVV10's orbitals, which they then hold still. Their energies and forces, of which VASP can warn, aren't used. HSE06's exact exchange is on VASP's coarser grid (PRECFOCK = Fast), which by an estimate puts about 1% of such cases off by 0.02 to 0.05 eV, or over 10% of a small value.", "search": "Paths were searched with the potential PET-MAD (PET-MAD-S 1.6, learned from r²SCAN without spin), with D3(BJ) added. From 1 choice of reacting atoms it relaxed 156 poses with the bonds half made, tried to climb from 6 of them to saddles, and drove the bonds from 16 other starts, and found 20 paths, repeats included. 2 of the lowest paths were then tried in DFT. The record gives one that runs downhill from the gas if there is one, and otherwise the lowest, preferring those without side reactions. Each saddle has a negative curvature in DFT, and was followed down on both sides. A lower path, or another reaction altogether, may exist. Any barrier between the gas and the path's start wasn't searched for in DFT. Beside those counts, a second search from 22 new starts, with another learned potential, offered DFT two further paths. The lowest product was also sought by a second search, from new starts.", "clusters": "A value “on a cluster” is the slab's in HSE06-D3(BJ), plus the named method's less HSE06-D3(BJ)'s on H15FGe9O, which is cut from each structure around the reacting atoms, with H on its 12 cut bonds. A gas is its own cluster. Those runs are PySCF's, all-electron and scalar-relativistic (X2C), with density fitting and no counterpoise correction. The functionals are in x2c-TZVPPall with added diffuse functions, and the VV10 and rVV10 terms are evaluated on densities that were converged without them. Whatever the cluster leaves out, such as most of a molecule's binding by dispersion, stays the hybrid's. As a test of the cut, the change from r²SCAN+rVV10 to HSE06-D3(BJ) in the barrier differs by 0.02 eV between cluster and slab, or 1% of that value. In six steps of deposition, ωB97M-V's values on a cluster lay a mean 0.07 eV (6%) from its values on the whole slab in our DFT code, mostly binding more, and 0.19 eV (25%) for one adsorption.", "zero_point_terms": "They are harmonic, from the vibrations of 11 atoms at and around the reacting bonds, with all the others held. DFT's are from central differences of 0.03 Å, which soften the turning of an X–H, so that a free H₂'s or HF's reads up to about 200i cm⁻¹. "}, "known_errors": ["Where 17 saddles from the same search were set against experiments, mostly for small molecules on silicon and metals, r²SCAN+rVV10's energy from the gas was off by 0.38 eV on average (70% of their mean size), and too low in 16. Against seven measured activation energies of eliminations from silanes, halodisilanes and germanes in the gas, r²SCAN+rVV10 with zero-point terms was off by 0.18 eV on average (8%), and missed our mark on the changes between like reactions (0.28 eV off, or about 100% of their mean size). On those molecules ωB97M-V (7%) and CCSD(T) (5%) met our marks. The highest step of one atom's removal didn't predict the measured activation energies of eight whole etches of Si and SiO₂, and missed our mark. Three of those, all by halogens or their atoms, had a stage for which no path to a stable product was found, and the other five were off by 0.8 eV on average (about 80%). These checks, and any counts of repeated searches, are from calculations in our DFT code, another code. The quickest 26 of 28 steps that were searched afresh in both codes had the same sort of outcome, though in one a search found only a part of the path. Their r²SCAN+rVV10 barriers and other energies differed by a mean 0.018 eV (under 2%), and by at most 0.05 eV but for two reaction energies (0.13 and 0.28 eV), whose searches probably found different products. The other 2 weren't compared.", "In a random 44 steps with a whole barrier, a harder search from another seed moved that by a mean 0.04 eV (3%), and lowered no highest saddle by over 0.05 eV, but in two it found only a barrier 0.3 or 0.5 eV (5 or 48%) higher. Of eight with a partial or stray path, it lowered one by 1.05 eV (75% of those barriers' mean). Of 11 with no barrier, it gave a saddle in one. ", "Energies are electronic ones, extrapolated to no smearing, with no zero-point, thermal or entropy terms and no spin–orbit coupling. They hold for this slab and coverage, and the slab's size wasn't varied for this case."], "reacting_bonds": {"mechanism_searched": "The reacting Ge atom gains F, and the Ge atom from which it parts gains H.", "site_and_mechanism": "directly", "bonds_to_form": ["Ge49–F85", "Ge52–H86"], "bonds_to_break": ["F85–H86", "Ge49–Ge52"]}, "outcome": "One saddle was found on the path.", "values": [{"quantity": "barrier", "definition": "The energy of the saddle less that of the path's start.", "eV": {"r²SCAN+rVV10": 1.75, "HSE06-D3(BJ)": 1.83, "rev-vdW-DF2": 1.6, "RPBE": 1.69, "ωB97M-V on a cluster": 1.86, "r²SCAN+rVV10 on a finer k-mesh": 1.76}, "agreement": "The slab's 3 methods with dispersion span 0.23 eV, or 13% of r²SCAN+rVV10's value.", "zero_point_term_to_add_eV": {"r²SCAN+rVV10": -0.1}}, {"quantity": "saddle's energy from the gas", "definition": "The energy of the saddle less that of the reactants apart. It's negative where the saddle lies below the gas's level.", "eV": {"r²SCAN+rVV10": 0.93, "HSE06-D3(BJ)": 1.09, "rev-vdW-DF2": 0.81, "RPBE": 1.2, "ωB97M-V on a cluster": 1.14, "r²SCAN+rVV10 on a finer k-mesh": 0.93}, "agreement": "The slab's 3 methods with dispersion agree on the sign, and span 0.28 eV, or 30% of r²SCAN+rVV10's value. RPBE, without dispersion, has the same sign as r²SCAN+rVV10.", "zero_point_term_to_add_eV": {"r²SCAN+rVV10": 0.0}}, {"quantity": "reverse barrier", "definition": "The energy of the saddle less that of the path's end.", "eV": {"r²SCAN+rVV10": 1.52, "HSE06-D3(BJ)": 1.52, "rev-vdW-DF2": 1.27, "RPBE": 1.25, "ωB97M-V on a cluster": 1.72, "r²SCAN+rVV10 on a finer k-mesh": 1.51}, "agreement": "The slab's 3 methods with dispersion span 0.25 eV, or 16% of r²SCAN+rVV10's value.", "zero_point_term_to_add_eV": {"r²SCAN+rVV10": -0.02}}, {"quantity": "adsorption energy", "definition": "The energy of the path's start less that of the reactants apart. It's negative where the gas binds, before it reacts. Only places near the reacting sites were searched.", "eV": {"r²SCAN+rVV10": -0.82, "HSE06-D3(BJ)": -0.74, "rev-vdW-DF2": -0.79, "RPBE": -0.49, "ωB97M-V on a cluster": -0.72, "r²SCAN+rVV10 on a finer k-mesh": -0.82}, "agreement": "The slab's 3 methods with dispersion agree on the sign, and span 0.08 eV, or 10% of r²SCAN+rVV10's value. RPBE, without dispersion, has the same sign as r²SCAN+rVV10.", "zero_point_term_to_add_eV": {"r²SCAN+rVV10": 0.09}}, {"quantity": "reaction energy", "definition": "The energy of the path's end less that of the reactants apart. It's negative where the step releases energy. The product is the minimum in which this path ends, and may not be the lowest.", "eV": {"r²SCAN+rVV10": -0.59, "HSE06-D3(BJ)": -0.42, "rev-vdW-DF2": -0.46, "RPBE": -0.05, "ωB97M-V on a cluster": -0.59, "r²SCAN+rVV10 on a finer k-mesh": -0.58}, "agreement": "The slab's 3 methods with dispersion agree on the sign, and span 0.17 eV, or 29% of r²SCAN+rVV10's value. RPBE, without dispersion, has the same sign as r²SCAN+rVV10.", "zero_point_term_to_add_eV": {"r²SCAN+rVV10": 0.01}}, {"quantity": "reaction energy to the lowest product found", "definition": "The same equation's energy, to the lowest product found, which was built from another form of it by exchanging the places of unlike groups on one or two atoms, and relaxed by DFT. No path to that product was calculated. This case's series take this value. Its route or site: directly. In it Ge49 is bonded to O73, F85, Ge42 and Ge41; Ge52 is bonded to H78, H86, Ge45 and Ge44; F85 is bonded to Ge49; H86 is bonded to Ge52.", "eV": {"r²SCAN+rVV10": -0.65, "HSE06-D3(BJ)": -0.47, "rev-vdW-DF2": -0.52, "RPBE": -0.11, "r²SCAN+rVV10 on a finer k-mesh": -0.64}, "agreement": "The slab's 3 methods with dispersion agree on the sign, and span 0.18 eV, or 28% of r²SCAN+rVV10's value. RPBE, without dispersion, has the same sign as r²SCAN+rVV10."}], "rate_constants": {"about": "log₁₀ of rates in s⁻¹ over one saddle at one site, by harmonic transition-state theory. Each takes its method's energies, and r²SCAN+rVV10's quantum vibrations of the atoms that the zero-point terms cover, with those under 50 cm⁻¹ raised to that. The spread is that of the methods with dispersion. It isn't the whole error, since tunnelling, other paths, anharmonic motion and the other atoms' entropy are left out. None is given where a barrier is too low for the theory, or from a molecule that the method binds by under 3kT. They haven't been checked against measurements, and aren't rates of growth or etching.", "tables": [{"of": "From the gas over the saddle. It's for a free site and an ideal gas at 1 Torr, and holds while adsorbed molecules mostly desorb again. None is given where they would mostly fill the site.", "rates": [{"celsius": 250, "log10_per_second": {"r²SCAN+rVV10": -5.5, "HSE06-D3(BJ)": -7.0, "rev-vdW-DF2": -4.3, "RPBE": -8.1, "ωB97M-V on a cluster": -7.5}, "spread_in_decades": 3.2}, {"celsius": 600, "log10_per_second": {"r²SCAN+rVV10": -1.9, "HSE06-D3(BJ)": -2.8, "rev-vdW-DF2": -1.2, "RPBE": -3.4, "ωB97M-V on a cluster": -3.1}, "spread_in_decades": 1.9}]}, {"of": "From the path's start over the saddle. The molecule can desorb instead, so this doesn't rank gases by how readily they react.", "rates": [{"celsius": 25, "log10_per_second": {"r²SCAN+rVV10": -15.0, "HSE06-D3(BJ)": -16.3, "rev-vdW-DF2": -12.3, "RPBE": -13.9, "ωB97M-V on a cluster": -16.7}, "spread_in_decades": 4.4}, {"celsius": 250, "log10_per_second": {"r²SCAN+rVV10": -2.7, "HSE06-D3(BJ)": -3.5, "rev-vdW-DF2": -1.2, "RPBE": -2.1, "ωB97M-V on a cluster": -3.7}, "spread_in_decades": 2.5}, {"celsius": 600, "log10_per_second": {"r²SCAN+rVV10": 3.9, "HSE06-D3(BJ)": 3.4, "rev-vdW-DF2": 4.8, "RPBE": 4.2, "ωB97M-V on a cluster": 3.3}, "spread_in_decades": 1.5}]}, {"of": "Backwards from the path's end over the saddle.", "rates": [{"celsius": 25, "log10_per_second": {"r²SCAN+rVV10": -12.7, "HSE06-D3(BJ)": -12.6, "rev-vdW-DF2": -8.5, "RPBE": -8.1, "ωB97M-V on a cluster": -16.1}, "spread_in_decades": 7.6}, {"celsius": 250, "log10_per_second": {"r²SCAN+rVV10": -1.6, "HSE06-D3(BJ)": -1.6, "rev-vdW-DF2": 0.8, "RPBE": 1.0, "ωB97M-V on a cluster": -3.5}, "spread_in_decades": 4.3}, {"celsius": 600, "log10_per_second": {"r²SCAN+rVV10": 4.3, "HSE06-D3(BJ)": 4.3, "rev-vdW-DF2": 5.7, "RPBE": 5.8, "ωB97M-V on a cluster": 3.1}, "spread_in_decades": 2.6}]}]}, "states": {"about": "All of these are r²SCAN+rVV10's, unless a key names another method. An atom's number is its place in the cell, and a bonded neighbour is any atom within about 1.3 times the sum of the covalent radii, which at a saddle can be a mere contact. Energies count from the surface before the step, with any arriving gas far away. An imaginary wavenumber is from DFT's curvature along a direction that the optimiser's model gave, so its size is roughly a lower limit. Stiff vibrations are the harmonic ones above 1300 cm⁻¹, of the atoms around the reacting bonds alone. A slab's gap and edges are those of the whole thin slab at its k-points, surface states and underside included, so they aren't the material's own. Those points omit Γ, so they can overstate even the slab's gap, and serve only to compare states. Where a molecule has no bound empty level, its LUMO is a state of its box. The dipole is the whole cell's, and is positive where its positive end is on top. Bader's charges are left out where their basins were doubtful, and on a slab with covalent bonds between like atoms, where their signs can mislead. Hirshfeld's are on another scale, and are usually several times smaller. ", "in_order": [{"state": "the surface before the step", "is": "a minimum", "lengths_Å": {"Ge49–Ge52": 2.51}, "stiff_vibrations_per_cm": [2062, 3757], "bonded_neighbours_Å": {"Ge49": "O73 1.80, Ge42 2.44, Ge41 2.45, Ge52 2.51", "Ge52": "H78 1.54, Ge44 2.44, Ge45 2.44, Ge49 2.51"}, "hirshfeld_charges_e": {"Ge49": 0.17, "Ge52": 0.06}, "gap_eV": {"r²SCAN+rVV10": 1.4, "HSE06-D3(BJ)": 1.77}, "band_edges_from_the_vacuum_eV": {"r²SCAN+rVV10": {"highest_filled": -5.08, "lowest_empty": -3.68}, "HSE06-D3(BJ)": {"highest_filled": -5.31, "lowest_empty": -3.55}}, "dipole_e_Å": -0.15}, {"state": "the arriving gas", "is": "a molecule of HF", "lengths_Å": {"F85–H86": 0.92}, "stiff_vibrations_per_cm": [4055], "bonded_neighbours_Å": {"F85": "H86 0.92", "H86": "F85 0.92"}, "hirshfeld_charges_e": {"F85": -0.22, "H86": 0.22}, "homo_lumo_gap_eV": {"r²SCAN+rVV10": 9.72, "HSE06-D3(BJ)": 10.73}}, {"state": "the path's start", "is": "a minimum", "energy_eV": -0.82, "lengths_Å": {"Ge49–F85": 3.42, "Ge52–H86": 3.77, "F85–H86": 0.98, "Ge49–Ge52": 2.51}, "stiff_vibrations_per_cm": [2073, 2862, 3707], "bonded_neighbours_Å": {"Ge49": "O73 1.84, Ge41 2.43, Ge42 2.45, Ge52 2.51", "Ge52": "H78 1.54, Ge45 2.44, Ge44 2.45, Ge49 2.51", "F85": "H86 0.98", "H86": "F85 0.98"}, "hirshfeld_charges_e": {"Ge49": 0.17, "Ge52": 0.07, "F85": -0.21, "H86": 0.12}, "gap_eV": {"r²SCAN+rVV10": 1.4, "HSE06-D3(BJ)": 1.77}, "dipole_e_Å": -0.32}, {"state": "the saddle", "is": "a saddle", "energy_eV": 0.93, "lengths_Å": {"Ge49–F85": 2.37, "Ge52–H86": 2.08, "F85–H86": 1.0, "Ge49–Ge52": 3.45}, "angles_deg": {"H86–F85–Ge49": 83, "Ge52–Ge49–F85": 60, "F85–H86–Ge52": 169, "Ge49–Ge52–H86": 45}, "stiff_vibrations_per_cm": [1986, 2417, 3753], "bonded_neighbours_Å": {"Ge49": "O73 1.78, Ge42 2.42, Ge41 2.45", "Ge52": "H78 1.56, Ge44 2.44, Ge45 2.45", "F85": "H86 1.00", "H86": "F85 1.00"}, "hirshfeld_charges_e": {"Ge49": 0.29, "Ge52": -0.01, "F85": -0.16, "H86": 0.08}, "gap_eV": {"r²SCAN+rVV10": 1.17, "HSE06-D3(BJ)": 1.56}, "dipole_e_Å": -0.25}, {"state": "the path's end", "is": "a minimum", "energy_eV": -0.59, "lengths_Å": {"Ge49–F85": 1.77, "Ge52–H86": 1.52, "F85–H86": 2.4, "Ge49–Ge52": 4.35}, "stiff_vibrations_per_cm": [2082, 2153, 3759], "bonded_neighbours_Å": {"Ge49": "F85 1.77, O73 1.79, Ge42 2.43, Ge41 2.44", "Ge52": "H86 1.52, H78 1.54, Ge44 2.44, Ge45 2.44", "F85": "Ge49 1.77", "H86": "Ge52 1.52"}, "hirshfeld_charges_e": {"Ge49": 0.32, "Ge52": 0.11, "F85": -0.24, "H86": -0.05}, "gap_eV": {"r²SCAN+rVV10": 1.49, "HSE06-D3(BJ)": 1.86}, "dipole_e_Å": -0.21}]}, "structures": {"about": "Positions in Å of the reacting groups and the atoms that hold them, with the vacuum along +z. The minima and saddles are r²SCAN+rVV10's. The slab is periodic in its plane, so two bonded atoms may be printed a cell apart.", "the path's start": "Ge41 4.31 4.15 13.93; Ge42 7.14 7.03 14.07; Ge44 7.01 1.48 14.02; Ge45 9.82 4.32 14.04; Ge49 6.17 5.08 15.20; Ge52 7.97 3.33 15.29; O73 5.63 5.54 16.90; H78 8.30 2.98 16.75; F85 7.68 6.37 17.99; H86 6.82 6.03 17.66", "the saddle": "Ge41 4.25 4.08 13.98; Ge42 7.20 7.10 13.95; Ge44 7.05 1.51 14.09; Ge45 9.80 4.24 14.08; Ge49 5.70 5.65 15.18; Ge52 8.10 3.20 15.51; O73 4.65 6.68 16.19; H78 8.95 2.33 16.49; F85 7.04 5.57 17.14; H86 7.41 4.74 16.72", "the path's end": "Ge41 4.25 4.15 14.02; Ge42 7.15 7.08 14.01; Ge44 7.03 1.45 14.05; Ge45 9.85 4.28 14.04; Ge49 5.59 5.73 15.29; Ge52 8.66 2.65 15.40; O73 4.53 6.92 16.12; H78 9.72 1.60 15.77; F85 6.42 4.96 16.64; H86 8.08 3.22 16.69"}, "run_times": ["search for the step's paths with the learned potential PET-MAD and D3(BJ) (86 atoms): 2,983 s on 16 vCPUs (AMD EPYC).", "starts for a second search with the learned potential PET-MAD and D3(BJ) (86 atoms): 182 s on 8 vCPUs (AMD EPYC).", "searches for saddles and their ends with a learned potential, and not DFT (86 atoms): 45 s on one shared H100.", "single points on a second search's paths with the learned potential PET-MAD and D3(BJ) (86 atoms): 59 s on 4 vCPUs (Intel Xeon).", "search for the lowest product with the learned potential PET-MAD and D3(BJ) (86 atoms): 238 s on 16 vCPUs (AMD EPYC).", "first guesses at the step's saddles with the learned potential PET-MAD and D3(BJ) (86 atoms): 246 s on 16 vCPUs (AMD EPYC).", "relaxations with a learned potential, and not DFT (86 atoms): 11 s on one shared H100.", "checks of the proposed structures with the learned potential PET-MAD and D3(BJ) (86 atoms): 25 s on 8 vCPUs (Intel Xeon).", "single points of a molecule or a capped cluster in HSE06-D3(BJ), ωB97M-V, r²SCAN+rVV10, in a triple-zeta basis, in PySCF (24 atoms): 364 s on 16 vCPUs (AMD EPYC).", "single points of a molecule or a capped cluster in HSE06-D3(BJ), ωB97M-V, r²SCAN+rVV10, in a triple-zeta basis, in PySCF (2 atoms): 10 s on 8 vCPUs (AMD EPYC).", "single points of a molecule or a capped cluster in HSE06-D3(BJ), ωB97M-V, r²SCAN+rVV10, in a triple-zeta basis, in PySCF, 3 runs (26 atoms): 261 to 306 s each on 32 vCPUs (AMD EPYC, Intel Xeon)."]}